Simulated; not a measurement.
{"formula": "LiCaPuCl6", "space_group": "P-31c", "property": "effective masses", "method": {"name": "r²SCAN+rVV10 without spin–orbit coupling or phonons, as the bare bands' conductivity masses, averaged over each edge's carriers at 300 K", "program": "The DFT code and BoltzTraP2 26.3.1"}, "notes": ["A carrier's mass is the harmonic mean over directions.", "The distance to the next band is the least at one k-point, among the states within 0.1 eV of the edge.", "The masses are averaged over magnetic domains.", "A density-of-states mass is that of one band with both spins which would hold as many carriers.", "The moments are held in their order, which a real crystal may have lost at 300 K. Another order, even of nearly the same energy, can halve or double a heavy mass.", "Values are capped at 50 mₑ. A heavier mass is only rough, and the interpolation's noise can make it far too light.", "In reality an actinide's 5f bands are much changed by spin–orbit coupling and by correlation, which are left out, so the figures for any edge that is made of them are only a rough guide.", "The remaining notes are on the crystal's structure and ground state.", "A partly filled 5f shell has several states in r²SCAN, and a calculation can end in one that is up to 0.1 eV per atom above the lowest, with another gap and another ranking of the magnetic orders.", "r²SCAN puts the filled 5f levels of plutonium too high and the empty ones too low, so the real gap may be much wider than r²SCAN's, as it was by 1.5 to 2 eV in our tests of three dioxides.", "With spin–orbit coupling a gap in r²SCAN+rVV10 is usually too narrow, so it needn't be nearer the real one than the gap without.", "r²SCAN+rVV10 can choose the wrong magnetic order, or give one to a crystal that really has none."], "caution": "Some of these results are doubtful; see the notes after them.", "values": {"electron_mass_mₑ": "over 50", "electron_masses_by_direction_mₑ": {"in the ab plane": "over 50", "along c": "over 50"}, "electron_density_of_states_mass_mₑ": 18, "effective_density_of_conduction_states_at_300_K_per_cm3": 2e+21, "conduction_bottom_at": "M", "distance_to_the_next_conduction_band_of_its_spin_eV": 0.0, "distance_to_the_conduction_bottom_of_the_other_spin_eV": 1.62, "hole_mass_mₑ": "over 50", "hole_masses_by_direction_mₑ": {"in the ab plane": "over 50", "along c": "over 50"}, "hole_density_of_states_mass_mₑ": 27, "effective_density_of_valence_states_at_300_K_per_cm3": 3.4e+21, "valence_top_at": "L", "distance_to_the_next_valence_band_of_its_spin_eV": 0.0, "distance_to_the_valence_top_of_the_other_spin_eV": 2.3}, "structure": {"cell": {"a": 6.659, "c": 12.014}, "sites": [["Li", "2c", "1/3", "2/3", 0.25], ["Ca", "2b", 0, 0, 0], ["Pu", "2d", "2/3", "1/3", 0.25], ["Cl", "12i", 0.0187, 0.3506, 0.1274]], "relaxed_in": "r²SCAN+rVV10", "starting_structure": "a calculated one from the Alexandria database"}, "ground_state": {"method": "r²SCAN+rVV10", "program": "dft", "energy_above_hull_meV_per_atom": 44, "magnetic_order": "ferromagnetic", "kind_of_order_is_decided_in_this_method": false}, "notes_on_the_results": {"notes": ["Electrons, whose edge lies at M: 110 mₑ in the ab plane and 140 along c, with a harmonic mean of 110. Their density-of-states mass, that of one band with both spins which would hold as many carriers as all their valleys do, is 18.3 mₑ. At the edge's own wavevector, the next band of its spin lies 0.03 eV higher. Among the states within 0.1 eV of the edge, that vertical distance falls to zero. The other spin's edge lies about 1.62 eV higher.", "The valence band comes within 0.02 eV of its top at M too.", "Holes, whose edge lies at L: 1200 mₑ in the ab plane and 5100 along c, with a harmonic mean of 1700. Their band comes within 0.02 eV of that edge at M, where the gap counts as direct. Their density-of-states mass, that of one band with both spins which would hold as many carriers as all their valleys do, is 26.6 mₑ. Two bands of one spin meet at the edge, to within 5 meV. The other spin's edge lies about 2.30 eV lower.", "HSE06 puts the valence top at Γ, so the holes' masses may differ from these.", "The gap of these bands, 1.12 eV, is well under HSE06's, 3.64, so their edges may be other states than the real ones, or have other shapes.", "The remaining notes are on the crystal's structure and ground state.", "The ground state's moments on plutonium are the spins alone, without the orbital moments that spin–orbit coupling brings. The real moments on plutonium, and their order, may be quite different, or they may vanish.", "The magnetic order is undecided, since the lowest states are too close to rank with confidence.", "A distortion to a lower symmetry strains the crystal by up to 0.5%, which is averaged out in the structure that is given."], "on_the_method": {"known_error": "We have no test on magnets or on bands as narrow as its electrons' and holes', whose masses depend strongly on the functional, and whose real carriers often hop as small polarons."}}, "run_times": {"this_property": ["r²SCAN+rVV10 single point with band energies, 4 runs (18 atoms, 108 k-points, spin-polarised): from 2.3 min (bands at 37 k-points) to 4.2 min (bands at 320 k-points) on 16 vCPUs (Intel Xeon), summing to 12 min.", "BoltzTraP2, band interpolation and Boltzmann transport (18 atoms, 10 bands, 44 irreducible k-points): 5 s on 4 vCPUs (Intel Xeon).", "Together these used 3.2 vCPU-hours."]}}